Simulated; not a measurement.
{"material": "amorphous SiO₂/largely crystalline HfO₂ with an oxide layer of 50% Bi and 50% Ge", "family": "dipole layers between amorphous silica and largely crystalline hafnia", "design": {"dopant": "Ge", "codopant": "Bi", "share": 50}, "added_cations_1e14_per_cm2": {"Bi": 3.63, "Ge": 3.63}, "method": "Learned potentials made this structure. NEP89 quenched the two films, and PET-MAD relaxed them, and then, with every mass set to 25 u, melted the middle of the stack at 5000 K, held it at 3200 K for 4.5 ps, cooled it to 1400 K in 9 ps and then to 100 K, and relaxed it. r²SCAN at 500 eV (PAW, Γ point, dipole correction) then relaxed it for up to 12 steps, towards 0.12 eV/Å. Atoms tagged 0 stayed where the potentials put them, and those tagged 2 moved as one body. The undoped stacks' and crystalline oxides' values were calculated beforehand in the DFT code, with the same PAW files. A threshold shift is the vacuum step of a blank, which is the same stack with a layer of HfO₂, less this stack's.", "check_against_measurements": "This method missed its check: for six elements, differences between mean shifts were 0.32 V off, where 0.25 was allowed and predicting no change gives 0.44. That supports a large change's direction, and not its size. The other quantities are unchecked. No measured shift was compared for Bi. No measured shift was compared for Ge.", "limits": "There is no silicon channel, gate metal or fixed charge, and the layer was put at the interface by hand. The potentials have no explicit long-range electrostatics. PET-MAD's energies favour large dipoles more than r²SCAN's do, so it probably exaggerates differences between layers. The slab's free faces can set its gap. The melt's height is fixed by an assumed volume for each oxide, which the added thickness mostly repeats.", "note": "This is one small glass. Its step scatters from glass to glass by 0.6 to 1.2 V, depending on the layer, so only the mean of many is a prediction. A state's shares are as the DFT code divides it among the atoms, and another division would give other shares.", "zero_of_the_shifts": "The blank only adds HfO₂ to HfO₂, which should shift nothing, yet its vacuum step lies 0.26 ± 0.05 V from that of the stack with no layer, for an unknown cause. So the zero of these shifts is unsure by about that much, and those from the blank were mostly more negative than the measured ones.", "threshold_shift_of_all_cells_V": {"mean": -0.493, "standard_error": 0.067, "cells": 128, "mean_from_the_stack_with_no_layer": -0.228}, "r2SCAN": {"vacuum_step_hafnia_less_silica_eV": 0.401, "slab_gap_eV": 2.738, "highest_filled_state_shares": {"O": 0.93, "Si": 0.0, "Hf": 0.05, "Ge": 0.0, "Bi": 0.02}, "lowest_empty_state_shares": {"O": 0.44, "Si": 0.01, "Hf": 0.03, "Ge": 0.07, "Bi": 0.46}, "threshold_shift_V": -0.948, "largest_force_left_eV_per_angstrom": 0.285, "dopants": {"Bi": {"effective_coordination_number": 3.83, "oxygen_bond_angstrom": 2.181, "share_of_its_oxygens_on_Si": 0.07, "share_of_its_oxygens_on_Hf": 0.6}, "Ge": {"effective_coordination_number": 3.97, "oxygen_bond_angstrom": 1.762, "share_of_its_oxygens_on_Si": 0.14, "share_of_its_oxygens_on_Hf": 0.36}}, "Si_O_Si_bridges": 46, "oxygens_on_one_Si": 4, "O_O_bonds": 0}, "structure_from_the_learned_potentials": {"cell_angstrom": [10.5, 10.5, 29.0], "elements": "O O Si Si O O O O O Si O O O Si Si Si O O Si O Si O O Si O Si O Si O O O O O O O Si Si O Si O Si Si Si O O O Si Si O Si O O O O Si O O Si O O O O O O Si O O O O O Si O Hf O O O O Hf Hf Hf O O O O O Hf O Hf O Hf O O O O Hf Hf O O Hf O O O Hf Hf Hf O O O O Hf O O Hf O O Hf Hf O O O O O O O O Hf O Hf O O O O Hf O O O Hf Hf O Hf O O Hf O Ge O O O O O O Ge O O Bi O Bi Bi O O Bi O O Ge Ge O", "tags": "0101110001010011111010110011101101100000001000010100000110111011010100112212122211112121211122221212111212221122211211221221111211121221222112121111111111111111111111", "positions_angstrom": [[4.548, 9.423, 6.072], [9.887, 3.491, 9.128], [1.286, 8.733, 8.681], [0.634, 2.542, 9.578], [4.105, 1.155, 13.12], [3.675, 0.674, 10.493], [8.358, 1.677, 8.242], [8.595, 7.397, 7.535], [8.01, 4.345, 7.347], [4.658, 6.319, 10.014], [7.079, 8.586, 5.582], [0.334, 1.433, 10.717], [4.397, 6.359, 8.459], [4.321, 5.8, 6.962], [5.676, 8.365, 11.773], [3.551, 0.112, 12.028], [8.855, 8.646, 9.739], [7.93, 5.104, 12.198], [9.205, 5.916, 11.549], [0.946, 1.65, 8.224], [9.372, 7.303, 8.948], [2.76, 8.645, 7.993], [5.947, 1.371, 9.485], [4.24, 4.247, 13.914], [8.089, 6.135, 5.356], [7.242, 4.876, 6.002], [7.107, 9.207, 11.666], [4.388, 1.839, 9.584], [4.49, 9.306, 12.33], [6.336, 0.711, 5.1], [5.053, 7.852, 10.368], [3.33, 5.671, 10.707], [6.229, 2.314, 7.139], [7.474, 7.048, 16.426], [3.05, 4.071, 12.711], [0.662, 1.818, 6.613], [0.393, 9.435, 6.006], [3.767, 2.085, 8.074], [6.037, 2.273, 5.542], [2.039, 2.406, 6.037], [8.977, 3.139, 7.811], [6.831, 1.205, 8.14], [0.712, 10.458, 11.225], [0.237, 0.528, 5.707], [6.647, 10.227, 7.519], [4.456, 2.57, 5.401], [3.451, 2.866, 6.656], [8.671, 8.8, 11.326], [1.895, 8.942, 5.564], [3.052, 4.098, 11.042], [9.952, 2.892, 6.528], [6.951, 3.549, 5.03], [3.434, 4.455, 6.938], [9.718, 8.455, 5.413], [8.378, 7.651, 5.948], [4.279, 3.196, 10.467], [1.766, 3.513, 10.242], [3.227, 8.516, 6.419], [9.782, 9.902, 11.831], [0.07, 5.293, 12.042], [1.939, 10.412, 12.298], [3.613, 6.975, 6.092], [4.197, 2.997, 14.953], [5.914, 5.43, 10.55], [6.135, 9.835, 6.021], [8.991, 6.06, 9.925], [0.512, 7.299, 8.857], [9.029, 7.451, 12.125], [0.296, 9.447, 7.619], [5.799, 5.492, 6.396], [6.363, 5.482, 12.11], [1.283, 9.496, 10.071], [1.471, 0.254, 22.44], [5.306, 9.008, 21.961], [6.437, 7.383, 20.258], [0.103, 0.258, 23.913], [1.183, 7.306, 20.313], [9.308, 2.004, 23.54], [1.47, 7.254, 22.439], [9.308, 9.003, 23.543], [10.322, 7.457, 15.832], [7.266, 2.094, 14.019], [9.239, 0.3, 19.851], [3.604, 9.077, 18.329], [5.351, 7.257, 23.919], [5.112, 9.151, 19.87], [8.163, 0.254, 23.969], [5.022, 5.505, 19.864], [2.583, 2.004, 22.157], [10.403, 5.496, 19.755], [3.966, 3.851, 19.749], [3.889, 7.222, 20.149], [0.104, 7.257, 23.914], [8.163, 3.755, 23.967], [4.055, 9.003, 23.544], [6.72, 7.254, 22.445], [1.171, 3.498, 15.961], [0.056, 5.51, 21.956], [7.526, 3.766, 18.404], [7.831, 2.005, 22.157], [9.036, 5.705, 17.941], [1.086, 9.048, 18.287], [7.655, 7.32, 18.627], [1.471, 3.754, 22.44], [2.5, 0.244, 18.778], [8.162, 7.254, 23.97], [5.351, 0.256, 23.918], [7.832, 5.505, 22.156], [4.013, 5.546, 14.831], [5.127, 1.996, 19.782], [7.834, 9.004, 22.157], [5.352, 3.756, 23.919], [4.055, 5.504, 23.545], [6.224, 8.881, 18.057], [1.14, 3.77, 20.232], [4.056, 2.003, 23.546], [7.861, 3.614, 15.106], [6.394, 5.57, 18.314], [0.056, 9.009, 21.957], [5.305, 5.509, 21.962], [3.929, 6.07, 17.81], [0.103, 3.756, 23.912], [2.91, 3.755, 23.967], [1.228, 5.774, 18.296], [8.502, 3.047, 16.785], [10.298, 1.937, 19.887], [0.989, 1.704, 18.279], [6.72, 0.253, 22.446], [6.333, 0.231, 20.328], [9.176, 3.644, 19.576], [6.461, 3.839, 20.321], [2.911, 0.254, 23.968], [2.512, 7.342, 18.711], [0.056, 2.009, 21.955], [2.584, 9.005, 22.153], [2.231, 0.94, 15.267], [9.307, 5.504, 23.542], [6.719, 3.755, 22.445], [5.304, 2.01, 21.961], [5.298, 6.198, 16.313], [3.666, 1.769, 18.215], [2.91, 7.254, 23.967], [10.188, 9.038, 19.902], [2.583, 5.505, 22.155], [9.068, 6.326, 16.249], [6.016, 7.011, 12.627], [0.485, 2.946, 13.508], [7.605, 9.9, 15.789], [6.393, 4.586, 15.808], [5.167, 8.07, 15.639], [9.251, 5.151, 14.926], [5.986, 9.424, 16.348], [1.215, 0.184, 20.365], [3.868, 0.278, 20.228], [10.166, 9.431, 16.606], [8.983, 8.767, 18.157], [0.881, 4.947, 14.017], [2.326, 3.586, 18.125], [6.383, 2.221, 18.293], [9.944, 1.019, 15.108], [8.24, 0.339, 13.981], [9.138, 7.175, 20.064], [5.618, 4.398, 13.042], [3.931, 1.272, 14.87], [0.858, 2.074, 15.004], [4.993, 0.339, 15.871]]}, "structure_after_r2SCAN": {"cell_angstrom": [10.5, 10.5, 29.0], "elements": "O O Si Si O O O O O Si O O O Si Si Si O O Si O Si O O Si O Si O Si O O O O O O O Si Si O Si O Si Si Si O O O Si Si O Si O O O O Si O O Si O O O O O O Si O O O O O Si O Hf O O O O Hf Hf Hf O O O O O Hf O Hf O Hf O O O O Hf Hf O O Hf O O O Hf Hf Hf O O O O Hf O O Hf O O Hf Hf O O O O O O O O Hf O Hf O O O O Hf O O O Hf Hf O Hf O O Hf O Ge O O O O O O Ge O O Bi O Bi Bi O O Bi O O Ge Ge O", "tags": "0101110001010011111010110011101101100000001000010100000110111011010100112212122211112121211122221212111212221122211211221221111211121221222112121111111111111111111111", "positions_angstrom": [[4.548, 9.423, 6.072], [9.872, 3.493, 9.126], [1.286, 8.733, 8.681], [0.621, 2.548, 9.575], [3.852, 1.358, 13.164], [3.629, 0.804, 10.533], [8.358, 1.677, 8.242], [8.595, 7.397, 7.535], [8.01, 4.345, 7.347], [4.558, 6.425, 10.024], [7.079, 8.586, 5.582], [0.321, 1.442, 10.712], [4.397, 6.359, 8.459], [4.321, 5.8, 6.962], [5.62, 8.51, 11.751], [3.48, 0.248, 12.068], [8.884, 8.707, 9.713], [7.832, 5.169, 12.145], [9.084, 5.988, 11.494], [0.946, 1.65, 8.224], [9.367, 7.341, 8.945], [2.76, 8.645, 7.993], [5.933, 1.406, 9.48], [4.071, 4.484, 13.865], [8.089, 6.135, 5.356], [7.242, 4.876, 6.002], [7.051, 9.323, 11.53], [4.379, 1.914, 9.594], [4.542, 9.54, 12.367], [6.336, 0.711, 5.1], [4.877, 7.971, 10.404], [3.193, 5.77, 10.606], [6.229, 2.314, 7.139], [7.048, 7.505, 16.186], [2.999, 4.248, 12.618], [0.662, 1.818, 6.613], [0.393, 9.435, 6.006], [3.767, 2.085, 8.074], [6.037, 2.273, 5.542], [2.039, 2.406, 6.037], [8.977, 3.139, 7.811], [6.831, 1.205, 8.14], [0.677, 10.461, 11.224], [0.237, 0.528, 5.707], [6.647, 10.227, 7.519], [4.456, 2.57, 5.401], [3.451, 2.866, 6.656], [8.621, 8.881, 11.293], [1.895, 8.942, 5.564], [2.999, 4.192, 10.98], [9.952, 2.892, 6.528], [6.951, 3.549, 5.03], [3.434, 4.455, 6.938], [9.718, 8.455, 5.413], [8.378, 7.651, 5.948], [4.26, 3.316, 10.402], [1.744, 3.534, 10.196], [3.227, 8.516, 6.419], [9.748, 9.936, 11.841], [-0.016, 5.442, 11.944], [1.894, 10.393, 12.299], [3.613, 6.975, 6.092], [3.861, 3.304, 14.951], [5.802, 5.57, 10.607], [6.135, 9.835, 6.021], [8.89, 6.108, 9.871], [0.512, 7.299, 8.857], [8.876, 7.512, 12.082], [0.296, 9.447, 7.619], [5.799, 5.492, 6.396], [6.289, 5.629, 12.154], [1.262, 9.513, 10.06], [0.945, 0.921, 22.234], [4.78, 9.675, 21.754], [5.951, 8.043, 20.068], [-0.423, 0.925, 23.706], [0.702, 8.009, 20.091], [8.782, 2.67, 23.334], [0.945, 7.921, 22.232], [8.782, 9.669, 23.336], [9.876, 7.848, 15.63], [6.769, 2.465, 14.216], [8.718, 0.939, 19.616], [3.136, 9.703, 18.135], [4.825, 7.924, 23.712], [4.63, 9.794, 19.664], [7.637, 0.92, 23.762], [4.506, 6.161, 19.695], [2.057, 2.671, 21.95], [9.906, 6.134, 19.581], [3.453, 4.496, 19.591], [3.381, 7.861, 19.961], [-0.422, 7.924, 23.707], [7.637, 4.421, 23.761], [3.53, 9.67, 23.338], [6.194, 7.921, 22.239], [0.7, 3.947, 15.824], [-0.47, 6.177, 21.749], [7.009, 4.398, 18.298], [7.305, 2.671, 21.95], [8.555, 6.25, 17.801], [0.605, 9.688, 17.989], [7.207, 7.927, 18.459], [0.945, 4.421, 22.233], [2.004, 0.878, 18.565], [7.636, 7.92, 23.763], [4.826, 0.923, 23.711], [7.306, 6.172, 21.949], [3.839, 5.814, 14.728], [4.605, 2.618, 19.589], [7.308, 9.67, 21.95], [4.826, 4.423, 23.713], [3.529, 6.17, 23.339], [5.812, 9.421, 17.846], [0.651, 4.42, 20.012], [3.53, 2.67, 23.339], [7.754, 3.748, 15.388], [5.92, 6.247, 18.194], [-0.469, 9.675, 21.75], [4.779, 6.176, 21.755], [3.496, 6.676, 17.617], [-0.423, 4.422, 23.705], [2.385, 4.422, 23.761], [0.739, 6.424, 18.109], [8.33, 3.313, 17.125], [9.735, 2.605, 19.648], [0.517, 2.361, 18.112], [6.194, 0.92, 22.239], [5.82, 0.876, 20.098], [8.642, 4.361, 19.581], [5.942, 4.497, 20.127], [2.385, 0.921, 23.761], [2.039, 7.975, 18.505], [-0.47, 2.676, 21.748], [2.058, 9.671, 21.946], [1.804, 1.289, 15.252], [8.781, 6.171, 23.335], [6.194, 4.421, 22.239], [4.779, 2.676, 21.755], [4.987, 6.585, 16.227], [3.172, 2.403, 18.01], [2.384, 7.921, 23.76], [9.712, 9.72, 19.685], [2.057, 6.171, 21.948], [8.623, 6.724, 16.071], [5.99, 7.183, 12.63], [0.546, 3.263, 13.335], [7.166, 10.201, 15.375], [6.358, 4.882, 16.112], [4.733, 8.427, 15.489], [8.937, 5.411, 14.896], [5.589, 9.793, 16.124], [0.693, 0.802, 20.138], [3.346, 0.906, 20.028], [9.73, 9.841, 16.3], [8.543, 9.363, 17.878], [0.666, 5.287, 13.983], [1.856, 4.23, 18.004], [5.842, 2.879, 18.109], [9.35, 1.818, 14.98], [7.806, 0.846, 13.727], [8.656, 7.843, 19.87], [5.52, 4.615, 13.128], [3.53, 1.606, 14.879], [0.508, 2.481, 14.904], [4.556, 0.702, 15.907]]}, "run_times": ["melt and quench of 2 cells with the learned potential PET-MAD, 64 runs (166 atoms): 2,166 to 7,622 s each on 4 vCPUs (AMD EPYC, Intel Xeon).", "r²SCAN relaxation, 128 runs (166 atoms): 136 to 1,329 s each on 16 vCPUs (AMD EPYC, Intel Xeon).", "HSE06 single point, 4 runs (166 atoms): 404 to 640 s each on 16 vCPUs (AMD EPYC, Intel Xeon)."]}